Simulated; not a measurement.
{"formula": "Ba2SrCaS4", "space_group": "P2/m", "property": "band gap", "method": {"name": "HSE06, without phonons or spin–orbit coupling, but for the values that name the coupling", "program": "dft", "known_error": "In our tests on 150 semiconductors to which it gave 1 to 4 eV, HSE06 missed the measured gap by 0.3 eV on average, and was up to about 1 eV too narrow in ionic ones."}, "notes": ["Coordinates of k are in the reciprocal axes of the conventional cell."], "values": {"band_gap_eV": 3.09, "gap_type": "indirect", "valence_top_at": "Γ", "conduction_bottom_at": "zone-boundary point k = (0.5, 0.5, −0.5)", "least_direct_gap_eV": 3.12, "least_direct_gap_at": "Γ", "band_gap_with_spin_orbit_eV": 3.06}, "structure": {"cell": {"a": 7.484, "b": 4.322, "c": 7.523, "beta": 109.35}, "sites": [["Ba", "1a", 0, 0, 0], ["Ba", "1e", 0.5, 0.5, 0], ["Sr", "1f", 0, 0.5, 0.5], ["Ca", "1g", 0.5, 0, 0.5], ["S", "2m", 0.2496, 0, 0.7309], ["S", "2n", 0.2631, 0.5, 0.2725]], "relaxed_in": "r²SCAN+rVV10", "starting_structure": "a calculated one from the Alexandria database"}, "ground_state": {"method": "r²SCAN+rVV10", "program": "dft", "energy_above_hull_meV_per_atom": 39, "band_gap_eV": 2.48, "magnetic_order": "none"}, "notes_on_the_results": {"notes": ["The gap with spin–orbit coupling is HSE06's, less the 0.03 eV that the coupling takes from the gap in r²SCAN on this structure."]}, "run_times": {"this_property": ["HSE06 single point with band energies (8 atoms, 48 k-points, bands at 4 k-points): 17 s on 16 vCPUs (AMD EPYC).", "r²SCAN single point, 2 runs (8 atoms): 6 s (48 k-points) and 17 s (168 k-points) on 4 vCPUs (AMD EPYC).", "r²SCAN single point with band energies, 2 runs (8 atoms, 48 k-points): 8 s (bands at 20 k-points) and 17 s (bands at 108 k-points) on 4 vCPUs (AMD EPYC).", "r²SCAN+SOC single point with band energies (8 atoms, 48 k-points, with a search for the band edges over many further k-points): 11 s on 16 vCPUs (AMD EPYC).", "Together these used 11 vCPU-minutes.", "Of these, the runs added for a study of the band edges with spin–orbit coupling (methods run: r²SCAN, r²SCAN+SOC) used 6.1 vCPU-minutes.", "A calculation may also rest on runs that weren't added for it."]}}